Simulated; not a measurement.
{"formula": "LaNiGe3", "space_group": "I4mm", "property": "relaxed structure and formation energy", "method": {"name": "r²SCAN", "program": "dft", "known_error": "On alloys and other crystals with few anions or none in our tests, it missed measured formation enthalpies by 0.05 eV per atom and volumes by 1.5% on average. Its competing phases and elements may have used any of our builds. Put on one zero, their energies agreed within 0.13 meV per atom in nine of ten, but about one magnetic run in fifty ended in another state."}, "notes": ["A learned potential took the relaxation's first steps, and DFT finished it. No distortion of lower symmetry was looked for, except any that an order of spins or orbitals brings, so the crystal may be unstable against one.", "The hull is built from a list of measured and predicted phases of these elements, in the same method. Most of those were relaxed by a learned potential and then loosely by DFT, which in a few left the potential's cell as it was.", "In our tests the cohesive energies of 22 transition metals missed by 0.4 eV per atom on average, and a compound carries its elements' errors in proportion.", "The states at the Fermi level are averaged over about 0.1 eV.", "A label such as Ge1 counts that element's sites, in the structure's order.", "The formation energy is relative to double hcp La, ferromagnetic fcc Ni and diamond Ge.", "The relaxed crystal is itself among the listed phases, one from the Materials Project."], "caution": "Some of these results are doubtful; see the notes after them.", "values": {"formation_energy_eV_per_atom": -0.636, "energy_above_hull_meV_per_atom": 12, "cohesive_energy_eV_per_atom": 4.68, "band_gap_eV": 0.0, "states_at_fermi_level_per_eV_per_atom": 0.22, "unenhanced_sommerfeld_coefficient_mJ_per_K2_per_mol_of_atoms": 0.52, "density_g_per_cm3": 7.34, "volume_Å3_per_atom": 18.8, "magnetic_order": "none", "dimensions_of_bonding": 3, "is_polar": true, "nearest_neighbours_Å": {"Ni–Ge": 2.35, "La–Ge": 3.21}, "neighbours": {"La": "12 Ge (4 at 3.21, 4 at 3.22 and 4 at 3.33 Å) and 5 Ni (1 at 3.27 and 4 at 3.49 Å)", "Ni": "5 Ge (1 at 2.35 and 4 at 2.39 Å) and 5 La (1 at 3.27 and 4 at 3.49 Å)", "Ge1": "1 Ni at 2.35 Å, 4 Ge at 2.70 Å and 4 La at 3.21 Å", "Ge2": "2 Ni at 2.39 Å (134° apart), 2 Ge at 2.70 Å and 4 La (2 at 3.22 and 2 at 3.33 Å) [4 more Ge at 3.12 Å]"}, "lowest_mixture_of_other_formulas": [{"formula": "LaNiGe2", "space_group": "Cmcm", "share_of_atoms": 0.8, "formation_energy_eV_per_atom": -0.809, "structure_is_from": "the Materials Project"}, {"formula": "Ge", "share_of_atoms": 0.2}], "energy_above_that_mixture_meV_per_atom": 12}, "structure": {"cell": {"a": 4.407, "c": 9.68}, "sites": [["La", "2a", 0, 0, 0], ["Ni", "2a", 0, 0, 0.338], ["Ge", "2a", 0, 0, 0.5808], ["Ge", "4b", 0, 0.5, 0.242]], "relaxed_in": "r²SCAN", "before_relaxation": {"source": "a calculated one from the Materials Project", "space_group": "I4mm", "cell": {"a": 4.402, "c": 9.682}, "sites": [["La", "2a", 0, 0, 0], ["Ni", "2a", 0, 0, 0.3378], ["Ge", "2a", 0, 0, 0.5809], ["Ge", "4b", 0, 0.5, 0.242]]}}, "notes_on_the_results": {"notes": ["Learned potentials relaxed some other structures of this formula and put them higher, and DFT didn't calculate them, so one may still be lower. The nearest is in space group Cmmm, and is estimated to lie about 10 meV per atom higher.", "No lower state came from starting with parallel spins."]}, "run_times": {"relaxation_and_ground_state": ["The learned potential PET-OMat, first guess at the structure, which DFT may not use (5 atoms): 8 s on 4 vCPUs (Intel Xeon).", "r²SCAN single point, 5 runs (5 atoms): from 8 s (5×5×5 k-mesh, spin-polarised) to 15 s (972 k-points) on 4 vCPUs (AMD EPYC), summing to 56 s.", "r²SCAN relaxation, 2 runs (5 atoms): 17 s (400 k-points, 5 steps) and 24 s (972 k-points, 3 steps) on 4 vCPUs (AMD EPYC).", "r²SCAN single point with band energies (5 atoms, 512 k-points, bands at 210 k-points): 24 s on 4 vCPUs (AMD EPYC).", "Together these used 8.6 vCPU-minutes."]}}